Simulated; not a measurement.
{"film": "amorphous Al₃O₃N", "guest": "Na", "method": "Plane-wave PAW DFT in our DFT code, at Γ, in fixed periodic cells with one added atom of the guest. Many starts were proposed by a learned potential, and r²SCAN found every structure here, with a cutoff of 330 eV, coarse grids and a held total spin. Energies are single points at those structures, with a free spin and the program's search for lower electronic states, in r²SCAN, r²SCAN+rVV10 and PBEsol at 570 eV, and in HSE06 and DD-PBE0 at 510 eV. (The cutoffs are smooth, and the program's warnings quote their upper ends, 10% higher.) Another method may prefer another site, spin or path than r²SCAN's. DD-PBE0 is PBE0 with 1/ε∞ of exact exchange, here 0.31. A full shell with a wide gap was tested for a magnetic state only in r²SCAN. There is no spin–orbit coupling, and no thermal or zero-point term. A cell's highest filled and lowest empty Kohn–Sham levels are given where they lie at the guest, shifted for its images, which can put them outside the gap.", "cells": "The film is modelled by 6 periodic cells, with no surface, which were chosen from 12 for a low energy and a wide gap. First the learned potential PET-MAD-S 1.6 quenched them from the melt at a median rate of about 60 K/ps, with springs to keep hot anions from pairing. r²SCAN, in an earlier build of our DFT code, then aged each by keeping whichever of over 100 local disturbances lowered it, and r²SCAN+rVV10 relaxed it to zero stress. This record uses 2 of them.", "check_against_measurements": "We found no measured energy of solution or charge level to check these against. Ten ions' bonds in silica, two silicate glasses and As₂Se₃ were a mean of 3.7% from those in X-ray absorption, and mostly too long, which missed our mark of 3%. The measured ions have compensating charges nearby, which these lack, and six are in a glass of another composition.", "known_errors": "Cells scatter by a median 0.14 eV, and in 10 trials another seed's first search moved the stablest energy by a mean of 0.15 eV (each about 6% of a typical one), and at worst by 0.65 eV. In cells four times as large, 9 energies at charge +1 moved by a mean of 0.02 eV (about 1%), 16 at +2 by 0.10 eV (2%), and 10 at higher charges by 0.25 eV (5%), and at worst by 0.53 eV. About a tenth of charged sites have a potential that is centred away from the guest, and can be further off. VASP's r²SCAN, at the same structures, differed from 21 energies of solution by a mean of 0.04 eV (1.5%). A search twice as hard found a site over 0.1 eV lower for 16 of 81 charges, and ended that much higher for 3. Real films have rarer and deeper sites, and other defects, than a few small cells do, and their density may differ.", "film_alone": {"atoms_in_a_cell": {"Al": 48, "N": 16, "O": 48}, "density_g_per_cm3": 3.19, "r²SCAN_permittivity_at_Γ_as_a_median_of_three_cells": {"static": 8.93, "optical": 3.19}, "gap_at_Γ_eV": {"r²SCAN": 3.8, "r²SCAN+rVV10": 3.74, "PBEsol": 3.14, "HSE06": 4.7, "DD-PBE0": 5.99}}, "definitions": "An energy of solution is that of moving one atom from its own crystal (bcc Na, relaxed in each semilocal method on a dense mesh), or from the vacuum, to the lowest site found in a cell. Any electrons go to or from the middle of that method's gap. A real contact sets another Fermi level, and each eV higher adds the charge × 1 eV, so a negative energy needn't mean that the metal dissolves. A charge is the whole cell's, and needn't be the guest's oxidation state. Its images are corrected by Kumagai and Oba's scheme. Charges from 0 to +1 were tried. A learned potential relaxed over 100 starts in a cell, in its voids and its bonds, and at each charge r²SCAN relaxed the lowest few and some others. The guest replaces no atom, so a slow reaction with the film could end lower. A charge has values only if r²SCAN leaves no loose electron, hole or spin in the film in at least half of the cells, though the film's own bonds may take up or give a pair of electrons. A level under 0 or over the gap lies in a band. Two of the film's atoms count as bonded up to 0.33 Å over their covalent radii's sum, unless both are Si, Ge, B or P and they share two or more N, O or C neighbours. A bond is listed as broken or made only if their distance also changes by over 0.5 Å, and a metal's contacts with metals, Si or Ge aren't listed.", "stablest_charge_at_mid-gap": {"r²SCAN": "+1", "r²SCAN+rVV10": "+1", "PBEsol": "+1", "HSE06": "+1", "DD-PBE0": "+1"}, "its_mean_energy_of_solution_eV": {"from_its_crystal": {"r²SCAN": -1.03, "r²SCAN+rVV10": -1.18, "PBEsol": -1.08}, "from_the_free_atom": {"r²SCAN": -2.11, "r²SCAN+rVV10": -2.31, "PBEsol": -2.23, "HSE06": -2.15, "DD-PBE0": -2.27}}, "references'_moments_μB": {"the_free_atom": 1.0}, "methods_agree_on": {"the_sign_from_its_crystal": true, "the_sign_from_the_free_atom": true}, "by_charge": {"+1": {"mean_from_its_crystal_eV": {"r²SCAN": -1.03, "r²SCAN+rVV10": -1.18, "PBEsol": -1.08}, "mean_from_the_free_atom_eV": {"r²SCAN": -2.11, "r²SCAN+rVV10": -2.31, "PBEsol": -2.23, "HSE06": -2.15, "DD-PBE0": -2.27}, "r²SCAN_lowest_sites": {"cell 1": {"from_its_crystal_eV": -0.9, "charge_correction_in_that_eV": 0.21, "film's_bonds_changed": "none", "neighbours_Å": "O 2.12, O 2.17, N 2.41, N 2.45, O 2.62, O 2.84", "guest's_Bader_charge_e": 0.86, "cell's_moment_μB": 0, "atoms_within_3.6_Å_of_the_guest_xyz": "O 0.30 -1.82 -1.06; O -0.66 -0.18 2.06; N -0.92 0.86 -2.06; N 2.09 0.59 1.14; O 0.35 2.60 -0.14; O -1.97 1.91 0.75; Al 0.59 2.02 -1.96; Al 0.82 0.71 2.71; Al -2.20 1.74 -1.01; Al 2.94 0.14 -0.51; Al 2.00 2.27 0.31; Al -2.22 0.69 2.00; Al -1.18 -2.75 -0.95; Al -0.90 -2.02 2.27; N 2.36 1.63 -1.42; Al -0.75 -0.83 -3.00; N -1.94 -2.53 0.74; O 0.86 -2.45 2.21; Al -0.70 3.13 1.18; Al 1.62 -2.15 -2.12"}, "cell 2": {"from_its_crystal_eV": -1.16, "charge_correction_in_that_eV": 0.23, "film's_bonds_changed": "none", "neighbours_Å": "O 2.22, O 2.24, N 2.37, O 2.46, O 2.48, Al 2.74, N 2.92", "guest's_Bader_charge_e": 0.85, "cell's_moment_μB": 0, "atoms_within_3.6_Å_of_the_guest_xyz": "O -1.99 -0.86 0.49; O 0.39 -1.36 1.73; N 0.80 0.79 -2.09; O -0.49 1.79 1.63; O 1.94 1.53 0.13; Al -0.69 1.88 -1.87; Al -1.28 -1.17 2.14; Al 1.92 -0.65 -2.00; N 1.78 -2.16 -0.82; Al 0.79 2.72 0.80; Al 1.91 -1.96 1.16; O -2.11 0.80 -1.94; N -0.54 3.12 -0.52; Al -1.79 2.69 0.86; Al -2.34 -2.34 -0.44; O 1.78 1.19 2.59; Al 3.01 0.90 1.36; Al 2.35 1.87 -1.65; O -1.15 -2.80 -1.81; Al -3.44 0.20 -0.79; O -1.40 0.19 3.27; Al 0.04 1.33 3.32"}}}}, "charges_with_no_value": {"0": "In r²SCAN an electron lies in the film, away from the guest, in most or all of the cells."}, "notes_on_the_results": {"doubts": ["At charge +1 in cell 1, a site that was lower only by the film's own settling was passed over."]}, "run_times": ["the guest's starting places, by geometry alone, 2 runs: 7 s each on 4 vCPUs (AMD EPYC).", "relaxations with a learned potential, and not DFT, 8 runs (113 atoms): 9 to 22 s each on one shared H100.", "relaxations at each charge, in r²SCAN at the searches' cutoff, in our DFT code, 2 runs (113 atoms): 245 to 252 s each on 8 vCPUs (AMD EPYC).", "single points in r²SCAN, then r²SCAN+rVV10, then PBEsol, with the search for lower states, in our DFT code, 4 runs (112 to 113 atoms): 37 to 80 s each on 8 vCPUs (AMD EPYC, AMD EPYC 9755, Intel Xeon).", "single points in HSE06, then DD-PBE0, with the search for lower states, in our DFT code, 2 runs (112 atoms): 12 to 13 s each on one H200.", "relaxations at each charge, in r²SCAN at the searches' cutoff, in our DFT code: 6 s on 4 vCPUs (Intel Xeon).", "relaxations of the film with the guest taken out, in r²SCAN at the searches' cutoff, in our DFT code, 3 runs (112 atoms): 74 to 106 s each on 4 vCPUs (AMD EPYC 9755, Intel Xeon).", "single points in r²SCAN, with the search for lower states, in our DFT code (112 atoms): 52 s on 8 vCPUs (AMD EPYC 9755).", "single points in HSE06, then DD-PBE0, with the search for lower states, in our DFT code (113 atoms): 16 s on one H100.", "single points in HSE06, then DD-PBE0, with the search for lower states, in our DFT code (113 atoms): 163 s on 16 vCPUs (Intel Xeon).", "the free atom in r²SCAN, in our DFT code (1 atoms): 24 s on 8 vCPUs (AMD EPYC).", "the free atom in r²SCAN+rVV10, in our DFT code (1 atoms): 30 s on 8 vCPUs (AMD EPYC).", "the free atom in PBEsol, in our DFT code (1 atoms): 10 s on 8 vCPUs (AMD EPYC).", "the free atom in HSE06, in our DFT code (1 atoms): 23 s on 8 vCPUs (AMD EPYC).", "the free atom in DD-PBE0, in our DFT code (1 atoms): 49 s on 8 vCPUs (AMD EPYC).", "the guest's own crystal, relaxed in r²SCAN, in our DFT code (1 atoms): 10 s on 8 vCPUs (AMD EPYC).", "the guest's own crystal, relaxed in r²SCAN+rVV10, in our DFT code (1 atoms): 10 s on 8 vCPUs (AMD EPYC).", "the guest's own crystal, relaxed in PBEsol, in our DFT code (1 atoms): 8 s on 8 vCPUs (AMD EPYC)."]}